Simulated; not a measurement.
{"formula": "NaLa(CO3)2", "space_group": "Pmc2_1", "property": "refractive index and optical absorption", "method": {"name": "r²SCAN by independent particles, moved to HSE06's gap, without excitons, local fields, phonons or spin–orbit coupling", "program": "dft", "known_error": "In our tests on 54 crystals with direct gaps over 1.2 eV, it missed the refractive index measured below the gap by 3% on average, while Abbe numbers were about a quarter too high, and absorption near the edge was often only half the measured."}, "notes": ["Local fields, which are strong in a molecule or a molecular ion, would lower the index most along its bonds, and can halve the birefringence, though they hardly changed a carbonate's. r²SCAN misplaces the f levels of La, so the transitions from or to them are unreliable.", "The onsets share the error of HSE06's gap. In our tests on 19 crystals other than halides to which it gave over 6 eV, HSE06 missed the measured gap, mostly an edge of absorption, by 0.65 eV on average, and was usually too narrow.", "Coordinates of k are in the reciprocal axes of the conventional cell.", "The remaining notes are on the crystal's structure and ground state.", "The gap in r²SCAN is typically 20 to 30% too narrow, by our tests."], "values": {"refractive_index_at_long_wavelengths": 1.67, "electronic_permittivity": 2.78, "refractive_index_at_589_nm": 1.68, "refractive_index_at_589_nm_by_polarisation": {"along a": 1.73, "along b": 1.71, "along c": 1.6}, "birefringence_at_long_wavelengths": 0.129, "birefringence_at_589_nm": 0.134, "abbe_number": 65, "onset_of_direct_absorption_at_1_per_μm_eV": 6.97, "onset_above_band_gap_eV": 0.34, "onset_of_direct_absorption_at_10_per_μm_eV": 7.33, "direct_absorption_at_589_nm_per_μm": 0, "efficiency_of_an_ideal_solar_cell_0.5_μm_thick_by_direct_absorption_percent": 0.0}, "structure": {"cell": {"a": 5.171, "b": 6.439, "c": 7.188}, "sites": [["Na", "2a", 0, 0.0231, 0], ["La", "2b", 0.5, 0.365, 0.2986], ["C", "2a", 0, 0.4675, 0.969], ["C", "2b", 0.5, 0.0863, 0.7161], ["O", "2a", 0, 0.3557, 0.3866], ["O", "2b", 0.5, 0.2673, 0.6385], ["O", "4c", 0.2174, 0.3788, 0.0049], ["O", "4c", 0.288, 0.0081, 0.2527]], "relaxed_in": "r²SCAN", "starting_structure": "a calculated one from the Materials Project"}, "ground_state": {"method": "r²SCAN", "program": "dft", "energy_above_hull_meV_per_atom": 0, "magnetic_order": "none"}, "notes_on_the_results": {"notes": ["Every transition is moved up by 1.94 eV, which makes the least direct gap 6.72 eV, as in HSE06. The band gap in HSE06 is 6.63 eV, and without phonons nothing is absorbed between the two.", "The transition across r²SCAN's least direct gap, at the zone-boundary point k = (0, 0.5, 0), is weak: its Kane energy 2|p|²/m is 0.03 eV, as a mean over polarisations (0.10 along a, 0.00 along b and 0.00 along c). The first transition at that point whose mean Kane energy is 1 eV or more lies 2.25 eV higher.", "Some polarisation reaches 1 per μm at 6.89 eV, and at 6.99 eV all of them do, a spread of 0.11 eV. By axis, it is first reached at 6.89 eV along a, 6.99 eV along b and 6.99 eV along c.", "Up to 14 eV, the mean ε₂, smoothed, has a peak of 5.0 at 9.8 eV."]}, "run_times": {"this_property": ["HSE06 single point with band energies (20 atoms, 36 k-points, bands at 6 k-points): 24 s on 16 vCPUs (AMD EPYC).", "r²SCAN single point with independent-particle optics, 2 runs (20 atoms, 72 k-points): 28 s (1 k-point for the optics, 60 empty bands) and 4.3 min (79 empty bands) on 4 vCPUs (AMD EPYC).", "Together these used 26 vCPU-minutes."]}}